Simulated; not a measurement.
{"formula": "CoFeAlO4", "space_group": "P4_122", "property": "phonon spectrum", "method": {"name": "harmonic phonons by finite displacements in r²SCAN+U", "program": "The DFT code for the forces and phonopy 4.13 for the interpolation, with our own scripts for the force constants and sums", "known_error": "In our tests of r²SCAN on magnetic insulators, mostly with a U, the highest optical frequency at Γ, without any longitudinal shift, was typically 1% from the measured one and at worst 35% (17 crystals), and the entropy, which lacks the spins' part, up to 22% too low (4)."}, "notes": ["The force constants are from frozen waves at 6 distinct wavevectors, on a superlattice that is at least 11 Å across.", "The LO–TO splitting is from Born charges and ε∞ found by perturbation theory with PBEsol+U, on the crystal as relaxed in PBEsol+U, with a U of 3.32 eV on Co and 3.5 eV on Fe, so the longitudinal modes and the highest frequency are less sure than the rest.", "The sums over the modes are given whether or not the crystal survives to each temperature, and leave out anharmonicity, thermal expansion and the spins' part.", "The forces are those of its calculated ferrimagnetic order at 0 K.", "An instability between the calculated wavevectors could be missed, as could a weak one to a uniform strain.", "The Debye temperature is that of a Debye spectrum with the same mean frequency, and can lie far from the usual one, which rests on the sound waves.", "The dispersion's lines are in the reciprocal axes of the conventional cell, and run from Γ up to the wave that doubles the primitive cell. A point with * is interpolated, which is least sure for the lowest branches, and can make a real mode imaginary. At ζ = 0 the longitudinal modes have their shift for that direction.", "The remaining notes are on the crystal's structure and ground state.", "In our tests on oxides, the gap in r²SCAN with a U missed measured ones by 0.5 eV on average, and was about as often too wide as too narrow.", "r²SCAN+U can choose the wrong magnetic order, or give one to a crystal that really has none."], "structure": {"cell": {"a": 5.865, "c": 8.25}, "sites": [["Co", "4c", 0.2509, 0.2509, 0.375], ["Fe", "4a", 0, 0.2573, 0], ["Al", "4b", 0.5, 0.2576, 0], ["O", "8d", 0.032, 0.2622, 0.7546], ["O", "8d", 0.2622, 0.4801, 0.9812]], "relaxed_in": "r²SCAN+U (U = 2.3 eV on Co and 2.5 eV on Fe)", "starting_structure": "a calculated one from the Open Quantum Materials Database"}, "values": {"has_imaginary_modes": false, "highest_frequency_cm-1": 725, "optical_frequencies_at_gamma_cm-1": [136, 138, 144, 145, 157, 157, 182, 190, 193, 195, 195, 195, 199, 199, 202, 210, 210, 239, 239, 259, 262, 293, 293, 302, 332, 332, 334, 341, 341, 347, 357, 357, 375, 375, 376, 376, 378, 394, 400, 404, 404, 407, 419, 428, 436, 451, 451, 457, 457, 464, 474, 480, 480, 481, 499, 499, 510, 510, 537, 540, 554, 558, 558, 558, 562, 569, 573, 577, 583, 598, 605, 605, 612, 614, 614, 646, 646, 701, 703, 703, 718], "frequencies_at_zone_boundary_cm-1": {"Z": [91, 91, 91, 91, 140, 140, 147, 147, 165, 165, 185, 185, 190, 190, 201, 201, 203, 203, 208, 208, 236, 236, 240, 240, 285, 285, 319, 319, 337, 337, 358, 358, 365, 365, 369, 369, 387, 387, 389, 389, 394, 394, 410, 410, 410, 410, 438, 438, 439, 439, 458, 458, 466, 466, 488, 488, 513, 513, 515, 515, 532, 532, 536, 536, 548, 548, 552, 552, 572, 572, 580, 580, 606, 606, 610, 610, 639, 639, 695, 695, 695, 695, 715, 715], "X": [94, 97, 125, 127, 140, 146, 158, 159, 171, 173, 182, 188, 195, 198, 201, 202, 206, 208, 227, 236, 237, 245, 245, 251, 295, 304, 327, 328, 337, 342, 344, 359, 360, 363, 368, 375, 379, 382, 383, 387, 390, 394, 405, 407, 410, 415, 428, 432, 433, 436, 444, 474, 480, 482, 489, 490, 496, 508, 509, 517, 522, 527, 528, 531, 546, 548, 564, 567, 567, 575, 586, 586, 593, 601, 604, 616, 648, 649, 671, 690, 698, 704, 711, 725], "R": [102, 102, 105, 105, 137, 137, 143, 143, 163, 163, 187, 187, 197, 197, 200, 200, 219, 219, 240, 240, 249, 249, 278, 278, 304, 304, 312, 312, 322, 322, 344, 344, 365, 365, 373, 373, 383, 383, 389, 389, 391, 391, 399, 399, 420, 420, 434, 434, 444, 444, 451, 451, 457, 457, 498, 498, 512, 512, 515, 515, 523, 523, 527, 527, 529, 529, 566, 566, 574, 574, 587, 587, 598, 598, 602, 602, 654, 654, 684, 684, 707, 707, 718, 718], "M": [125, 134, 134, 136, 145, 145, 154, 159, 188, 188, 188, 190, 192, 197, 201, 201, 206, 233, 239, 239, 267, 267, 275, 295, 296, 305, 305, 305, 332, 332, 335, 345, 352, 352, 360, 365, 365, 372, 386, 386, 405, 408, 408, 418, 418, 422, 423, 433, 437, 444, 460, 460, 470, 480, 480, 480, 508, 508, 515, 531, 543, 552, 552, 555, 557, 557, 561, 568, 576, 578, 585, 585, 593, 594, 594, 594, 645, 651, 651, 651, 697, 703, 703, 713], "A": [138, 138, 140, 140, 153, 153, 157, 157, 171, 171, 189, 189, 196, 196, 196, 196, 222, 222, 241, 241, 260, 260, 269, 269, 303, 303, 321, 321, 336, 336, 348, 348, 354, 354, 367, 367, 375, 375, 384, 384, 391, 391, 411, 411, 413, 413, 416, 416, 458, 458, 462, 462, 475, 475, 483, 483, 508, 508, 522, 522, 528, 528, 545, 545, 551, 551, 567, 567, 575, 575, 587, 587, 588, 588, 609, 609, 645, 645, 669, 669, 699, 699, 708, 708]}, "dispersion_cm-1": {"(ζ, 0, 0)": {"ζ = 0": [0, 0, 0, 136, 138, 144, 145, 157, 158, 182, 190, 193, 195, 195, 195, 199, 199, 202, 210, 210, 239, 242, 259, 262, 293, 294, 302, 332, 332, 334, 341, 344, 347, 357, 361, 375, 376, 376, 378, 394, 398, 400, 404, 407, 418, 419, 428, 436, 451, 452, 457, 464, 473, 474, 480, 481, 492, 499, 506, 510, 530, 537, 540, 554, 558, 558, 562, 569, 573, 577, 583, 598, 599, 605, 612, 614, 614, 638, 646, 689, 701, 703, 713, 718], "ζ = 1/4*": [48, 68, 113, 130, 138, 147, 149, 162, 162, 177, 180, 187, 193, 196, 197, 201, 206, 206, 216, 225, 234, 237, 251, 265, 295, 303, 316, 326, 330, 337, 345, 350, 351, 361, 370, 372, 379, 381, 382, 392, 393, 395, 404, 410, 412, 418, 430, 435, 440, 443, 449, 466, 473, 478, 485, 494, 494, 502, 507, 509, 531, 532, 536, 541, 550, 553, 556, 565, 571, 577, 581, 593, 601, 605, 610, 615, 634, 645, 657, 695, 696, 700, 715, 720], "ζ = 1/2": [94, 97, 125, 127, 140, 146, 158, 159, 171, 173, 182, 188, 195, 198, 201, 202, 206, 208, 227, 236, 237, 245, 245, 251, 295, 304, 327, 328, 337, 342, 344, 359, 360, 363, 368, 375, 379, 382, 383, 387, 390, 394, 405, 407, 410, 415, 428, 432, 433, 436, 444, 474, 480, 482, 489, 490, 496, 508, 509, 517, 522, 527, 528, 531, 546, 548, 564, 567, 567, 575, 586, 586, 593, 601, 604, 616, 648, 649, 671, 690, 698, 704, 711, 725]}, "(ζ, ζ, 0)": {"ζ = 0": [0, 0, 0, 136, 138, 144, 145, 157, 158, 182, 190, 193, 195, 195, 195, 199, 199, 202, 210, 210, 239, 242, 259, 262, 293, 294, 302, 332, 332, 334, 341, 344, 347, 357, 361, 375, 376, 376, 378, 394, 398, 400, 404, 407, 418, 419, 428, 436, 451, 452, 457, 464, 473, 474, 480, 481, 492, 499, 506, 510, 530, 537, 540, 554, 558, 558, 562, 569, 573, 577, 583, 598, 599, 605, 612, 614, 614, 638, 646, 689, 701, 703, 713, 718], "ζ = 1/4*": [90, 91, 137, 142, 143, 147, 149, 161, 171, 172, 182, 187, 188, 191, 196, 204, 205, 218, 223, 228, 232, 234, 264, 273, 299, 299, 316, 324, 326, 343, 343, 350, 353, 364, 370, 372, 377, 377, 388, 389, 395, 399, 404, 414, 416, 427, 429, 430, 433, 441, 450, 459, 478, 478, 480, 499, 502, 505, 512, 520, 523, 533, 540, 541, 549, 552, 558, 566, 568, 570, 582, 592, 600, 608, 610, 612, 642, 649, 656, 682, 695, 703, 708, 717], "ζ = 1/2": [125, 134, 134, 136, 145, 145, 154, 159, 188, 188, 188, 190, 192, 197, 201, 201, 206, 233, 239, 239, 267, 267, 275, 295, 296, 305, 305, 305, 332, 332, 335, 345, 352, 352, 360, 365, 365, 372, 386, 386, 405, 408, 408, 418, 418, 422, 423, 433, 437, 444, 460, 460, 470, 480, 480, 480, 508, 508, 515, 531, 543, 552, 552, 555, 557, 557, 561, 568, 576, 578, 585, 585, 593, 594, 594, 594, 645, 651, 651, 651, 697, 703, 703, 713]}, "(0, 0, ζ)": {"ζ = 0": [0, 0, 0, 136, 138, 144, 145, 157, 157, 182, 190, 193, 195, 195, 195, 199, 199, 204, 210, 210, 239, 239, 259, 262, 293, 293, 315, 332, 332, 340, 341, 341, 347, 357, 357, 375, 375, 376, 378, 390, 400, 404, 404, 407, 413, 419, 428, 436, 451, 451, 457, 457, 465, 480, 480, 481, 499, 499, 510, 510, 533, 537, 540, 554, 558, 558, 558, 565, 569, 573, 583, 598, 605, 605, 612, 614, 614, 646, 646, 691, 701, 703, 703, 718], "ζ = 1/4*": [48, 49, 74, 121, 125, 143, 152, 155, 161, 182, 189, 192, 192, 194, 196, 196, 200, 205, 209, 210, 229, 239, 253, 254, 274, 302, 314, 319, 336, 338, 350, 351, 360, 360, 368, 372, 378, 379, 380, 393, 398, 399, 404, 407, 408, 428, 431, 433, 443, 448, 449, 464, 468, 478, 480, 485, 494, 498, 520, 525, 530, 531, 539, 549, 549, 550, 558, 559, 565, 571, 590, 594, 595, 603, 611, 613, 625, 643, 675, 695, 695, 699, 711, 717], "ζ = 1/2": [91, 91, 91, 91, 140, 140, 147, 147, 165, 165, 185, 185, 190, 190, 201, 201, 203, 203, 208, 208, 236, 236, 240, 240, 285, 285, 319, 319, 337, 337, 358, 358, 365, 365, 369, 369, 387, 387, 389, 389, 394, 394, 410, 410, 410, 410, 438, 438, 439, 439, 458, 458, 466, 466, 488, 488, 513, 513, 515, 515, 532, 532, 536, 536, 548, 548, 552, 552, 572, 572, 580, 580, 606, 606, 610, 610, 639, 639, 695, 695, 695, 695, 715, 715]}}, "density_of_states": {"bin_width_cm-1": 40, "percent_of_modes": [0, 1, 2, 6, 9, 7, 4, 4, 6, 11, 8, 6, 7, 8, 8, 4, 3, 6, 0]}, "mean_frequency_cm-1": 400, "mean_frequency_by_element_cm-1": {"Co": 217, "Fe": 255, "Al": 412, "O": 480}, "debye_temperature_of_the_mean_frequency_K": 768, "widest_gap_cm-1": 0, "zero_point_energy_meV_per_atom": 74.5, "vibrational_free_energy_meV_per_atom": {"50 K": 74, "100 K": 74, "200 K": 68, "298 K": 55, "600 K": -17, "1000 K": -168}, "vibrational_entropy_J_per_K_mol_atoms": {"50 K": 0.5, "100 K": 2.6, "200 K": 9.0, "298 K": 15.3, "600 K": 29.9, "1000 K": 42.0}, "isochoric_heat_capacity_J_per_K_mol_atoms": {"50 K": 1.4, "100 K": 5.4, "200 K": 13.5, "298 K": 18.1, "600 K": 22.9, "1000 K": 24.2}, "isochoric_specific_heat_at_298_K_J_per_g_K": 0.617, "mean_on_site_force_constant_N_per_m": {"Co": 199, "Fe": 265, "Al": 302, "O": 235}, "rms_displacement_along_one_axis_at_298_K_Å": {"Co": 0.066, "Fe": 0.065, "Al": 0.061, "O": 0.067}, "rms_displacement_along_one_axis_at_0_K_Å": {"Co": 0.039, "Fe": 0.038, "Al": 0.043, "O": 0.05}, "rms_displacement_by_axis_at_298_K_Å": {"Co": {"c": 0.067, "perpendicular to c": 0.066}, "Fe": {"c": 0.065, "perpendicular to c": 0.064}, "Al": {"c": 0.061, "perpendicular to c": 0.061}, "O": {"c": 0.067, "perpendicular to c": 0.066}}}, "ground_state": {"method": "r²SCAN+U", "program": "dft", "energy_above_hull_meV_per_atom": 11, "magnetic_order": "ferrimagnetic"}, "notes_on_the_results": {"notes": ["The optical frequencies at Γ are without the shift of the longitudinal modes, which takes none above the highest.", "The zone's boundary is listed only where a wave doubles the cell. The softest mode there has 33% of its kinetic energy on Co, 31% on Fe, 26% on O and 11% on Al, and moves the atoms mostly perpendicular to c.", "The spectrum has no gap wider than 6 cm⁻¹."]}, "run_times": {"this_property": ["r²SCAN+U single point, 101 runs (spin-polarised): from 43 s (28 atoms, 128 k-points) to 4.5 min (56 atoms, 64 k-points) on 16 vCPUs, summing to 4.4 h.", "PBEsol+U single point, 3 runs (28 atoms, spin-polarised): from 21 s (36 k-points) to 64 s (150 k-points) on 4 vCPUs (AMD EPYC), summing to 1.8 min.", "PBEsol+U search for the lowest filling of the orbitals (28 atoms, 8 k-points, spin-polarised, light settings): 40 s on 4 vCPUs (AMD EPYC).", "PBEsol+U relaxation (28 atoms, 36 k-points, spin-polarised, 5 steps): 19 s on 16 vCPUs (AMD EPYC).", "PBEsol+U single point with band energies, 2 runs (28 atoms, 150 k-points, spin-polarised): 25 s (bands at 14 k-points) and 45 s (bands at 66 k-points) on 16 vCPUs (AMD EPYC).", "PBEsol+U DFPT permittivity and Born charges with their ground state (28 atoms, 64 k-points, further k-points of its own for the field's response, spin-polarised): 43 s on 16 vCPUs (AMD EPYC).", "phonopy, phonon spectrum and thermal properties from given force constants (28 atoms): 8 s on 4 vCPUs (Intel Xeon).", "phonopy, phonon density of states from given force constants (28 atoms): 2 s on 4 vCPUs (Intel Xeon).", "phonopy, phonon dispersion from given force constants (28 atoms): 2 s on 4 vCPUs (Intel Xeon).", "Together these used 70 vCPU-hours."]}}